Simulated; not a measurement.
{"formula": "Y2Ag3GeTe6", "space_group": "C2/m", "property": "plasma frequency and Fermi velocity", "method": {"name": "r²SCAN+rVV10", "program": "The DFT code and BoltzTraP2 26.3.1", "known_error": "In our tests on 28 metals, its plasma frequencies missed the measured ones by 13% in the median and were mostly too high, most of all in the magnets Fe and FeSn, at 1.7 and 2.6 times the measured."}, "notes": ["BoltzTraP2 interpolated the bands from 1453 irreducible k-points. The sums over the Fermi surface are at 300 K, without spin–orbit coupling. The plasma frequency is Drude's, unscreened. All electrons are taken to have one mean free path λ, which isn't calculated. Correlations that make electrons heavier are left out."], "structure": {"cell": {"a": 19.277, "b": 4.236, "c": 8.311, "beta": 101.34}, "sites": [["Ag", "2a", 0, 0, 0], ["Ag", "4i", 0.3051, 0, 0.6747], ["Y", "4i", 0.3286, 0, 0.1825], ["Ge", "2c", 0, 0, 0.5], ["Te", "4i", 0.1557, 0, 0.5495], ["Te", "4i", 0.165, 0, 0.081], ["Te", "4i", 0.4938, 0, 0.2442]], "relaxed_in": "r²SCAN+rVV10", "starting_structure": "a calculated one from the Alexandria database"}, "values": {"plasma_frequency_eV": 2.14, "rms_fermi_velocity_1e5_m_per_s": 3.74, "resistivity_times_mean_free_path_1e-16_ohm_m2": 45.0, "lowest_plasma_frequency_eV": 1.19, "highest_plasma_frequency_eV": 2.51, "resistivity_times_mean_free_path_along_best_axis_1e-16_ohm_m2": 33.8, "resistivity_times_mean_free_path_along_worst_axis_1e-16_ohm_m2": 107}, "ground_state": {"method": "r²SCAN+rVV10", "program": "dft", "energy_above_hull_meV_per_atom": 84, "magnetic_order": "none"}, "notes_on_the_results": {"notes": ["The plasma frequency is 2.51 eV at 3° from c, 2.47 along b and 1.19 at 3° from the normal to the bc plane, with a root mean square of 2.14. On their own k-mesh, these sums have 0.35 states per eV and atom at the Fermi level.", "The resistivity times λ is 33.8 × 10⁻¹⁶ Ω m² at 4° from c, 36.1 along b and 107 at 4° from the normal to the bc plane, with a harmonic mean of 45.0.", "The remaining notes are on the crystal's structure and ground state.", "The ground state's Fermi level lies about 0.8 eV below a gap of about 0.5 eV, with 1 hole between them for every 12 atoms."]}, "run_times": {"this_property": ["r²SCAN+rVV10 single point with band energies, 8 runs (12 atoms, 144 k-points): from 23 s (bands at 205 k-points) to 76 s (bands at 727 k-points) on 16 vCPUs, summing to 6.2 min.", "BoltzTraP2, band interpolation and Boltzmann transport, 4 runs (12 atoms): from 3 s (5 bands, 457 irreducible k-points) to 8 s (5 bands, 1,453 irreducible k-points) on 4 vCPUs (AMD EPYC), summing to 19 s.", "Together these used 1.7 vCPU-hours."]}}